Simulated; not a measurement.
{"formula": "Au2Zn2Al", "space_group": "Pmmn", "property": "electric field gradients and quadrupole couplings", "method": {"name": "r²SCAN", "program": "dft", "known_error": "In our tests on 74 crystals, 83 quadrupole couplings of various elements lay typically 10% from the measured ones, and within 25% four times in five, though small ones can be far off."}, "notes": ["Spin–orbit coupling is left out, which can move the gradients at and beside Au. In our tests it moved some heavy elements' by next to nothing, and Bi's in Bi₂Se₃ by over half."], "caution": "Some of these results are doubtful; see the notes after them.", "values": {"sites": null}, "structure": {"origin_choice": 2, "cell": {"a": 4.349, "b": 4.358, "c": 9.111}, "sites": [["Au", "2a", 0.25, 0.25, 0.0226], ["Au", "2a", 0.25, 0.25, 0.6611], ["Zn", "2b", 0.25, 0.75, 0.501], ["Zn", "2b", 0.25, 0.75, 0.8127], ["Al", "2b", 0.25, 0.75, 0.1838]], "relaxed_in": "r²SCAN", "starting_structure": "a calculated one from the Alexandria database"}, "ground_state": {"method": "r²SCAN", "program": "dft", "energy_above_hull_meV_per_atom": 51, "magnetic_order": "none"}, "notes_on_the_results": {"notes": ["The gradients are for atoms at rest. Vzz is the tensor's principal value of largest size, in 10²¹ V/m², and η its asymmetry. C_Q is the size of eQVzz/h, for ¹⁹⁷Au, which has spin 3/2 and Q = +547 mb (Stone, IAEA, INDC(NDS)-0833, 2021). A site's number counts its element's sites in the structure's order. None is given as a value, since a gradient at Au didn't settle.", "The gradient at Au1 didn't settle, since its Vzz of about −1.14 changes by 0.63 on a coarser mesh of k-points.", "At Au2, Vzz = +9.90 along c and η = 0.37, so ¹⁹⁷Au has C_Q = 131 MHz and its NQR line at 66.9 MHz. A coarser mesh of k-points changes it by 7%.", "By Löwdin's projections, Au2's d orbitals hold 9.70 electrons, and dxy + dx²−y² − (dxz + dyz)/2 − dz² is −0.02, with z along the axis of Vzz. These counts move charge from anions to cations, so they compare only between sites with like neighbours, and to about 0.03 electron. A positive imbalance makes Vzz more positive, but uneven p orbitals, which aren't counted, often outweigh it.", "Vzz at other sites: Zn1 −1.90, Zn2 −1.34, Al +0.85 (with η = 0.92, so of unsure sign).", "At another element's site that isn't called unsure, a coarser mesh of k-points may change the gradient by up to a quarter, or by 0.04 × 10²¹ V/m² where it is small.", "The remaining notes are on the crystal's structure and ground state.", "The crystal lies 51 meV per atom above another structure of this formula, one from our own calculations in space group P2_1/m."]}, "run_times": {"this_property": ["r²SCAN single point with electric field gradients, 2 runs (10 atoms, 800 eV cutoff): 29 s (1,100 k-points) and 60 s (2,352 k-points) on 16 vCPUs (AMD EPYC).", "r²SCAN single point (10 atoms, 512 k-points): 46 s on 4 vCPUs (Intel Xeon).", "Together these used 27 vCPU-minutes."]}}